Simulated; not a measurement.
{"formula": "Ba2AgAl3Sn4", "space_group": "P-4m2", "property": "Bader charges", "method": {"name": "r²SCAN, with Bader's analysis of the density", "program": "our DFT code", "known_error": "In our tests on over 100 crystals, our DFT code's and VASP's mean charges of an element differed by 0.01 e in the median, and by about 0.3 e at most, in perchlorates, where our DFT code's match a calculation with all the electrons."}, "notes": ["Sites are numbered by element in the order of the structure's list, and are given only where an element's atoms differ by 0.05 e or more.", "A Bader charge is not an oxidation state: in a salt it's usually smaller, and in an alloy it also counts how the atoms share the space.", "Our own script averages the atoms' charges, and gives any maximum of the density on a bond between two like atoms of a non-metal or metalloid to those atoms.", "Electrons between the atoms, as in an electride, count as an atom's unless the density has a maximum there.", "The values leave out spin–orbit coupling."], "values": {"mean_charges_e": {"Ba": 1.27, "Ag": -0.43, "Al": 0.8, "Sn": -1.13}, "charges_of_unlike_sites_e": {"Al1": 0.62, "Al2": 0.88, "Sn1": -1.09, "Sn2": -1.08, "Sn3": -1.17}, "mean_basin_volumes_Å3": {"Ba": 28.2, "Ag": 24.4, "Al": 16.7, "Sn": 35.3}}, "structure": {"cell": {"a": 4.979, "c": 10.976}, "sites": [["Ba", "2g", 0, 0.5, 0.2439], ["Ag", "1a", 0, 0, 0], ["Al", "1b", 0.5, 0.5, 0], ["Al", "2g", 0, 0.5, 0.6231], ["Sn", "1c", 0.5, 0.5, 0.5], ["Sn", "1d", 0, 0, 0.5], ["Sn", "2g", 0, 0.5, 0.8707]], "relaxed_in": "r²SCAN", "starting_structure": "a calculated one from the Alexandria database"}, "ground_state": {"method": "r²SCAN", "program": "our DFT code", "energy_above_hull_meV_per_atom": 41, "magnetic_order": "none"}, "run_times": {"this_property": ["Our DFT code, r²SCAN single point with Bader charges (10 atoms, 300 k-points): 38 s on 4 vCPUs (AMD EPYC)."]}}